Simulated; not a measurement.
{"formula": "Fe3B7O13Cl", "space_group": "R3c", "property": "effective masses", "method": {"name": "r²SCAN+U without spin–orbit coupling or phonons, as the bare bands' conductivity masses, averaged over each edge's carriers at 300 K", "program": "The DFT code and BoltzTraP2 26.3.1"}, "notes": ["A carrier's mass is the harmonic mean over directions.", "The distance to the next band is the least at one k-point, among the states within 0.1 eV of the edge.", "The moments are held in their order, which a real crystal may have lost at 300 K. Another order, even of nearly the same energy, can halve or double a heavy mass.", "Values are capped at 50 mₑ. A heavier mass is only rough, and the interpolation's noise can make it far too light.", "These masses can depend strongly on the U, and with the same U two codes differed by a quarter in one of our tests. Real carriers in such a crystal may hop as small polarons, which are left out.", "Coordinates of k are in the reciprocal axes of the conventional cell.", "The remaining notes are on the crystal's structure and ground state.", "In our tests on oxides, the gap in r²SCAN with a U missed measured ones by 0.5 eV on average, and was about as often too wide as too narrow.", "r²SCAN+U can choose the wrong magnetic order, or give one to a crystal that really has none.", "With a U, an order of the d orbitals can distort a crystal far more than it really does."], "caution": "Some of these results are doubtful; see the notes after them.", "values": {"electron_mass_mₑ": 21, "electron_masses_by_direction_mₑ": {"in the ab plane": 14, "along c": "over 50"}, "electron_density_of_states_mass_mₑ": 10, "effective_density_of_conduction_states_at_300_K_per_cm3": 8.1e+20, "conduction_bottom_at": "Γ", "distance_to_the_next_conduction_band_of_its_spin_eV": 0.02, "hole_mass_mₑ": "over 50", "hole_masses_by_direction_mₑ": {"in the ab plane": "over 50", "along c": "over 50"}, "hole_density_of_states_mass_mₑ": 30, "effective_density_of_valence_states_at_300_K_per_cm3": 4.2e+21, "valence_top_at": "zone-boundary point k = (0.5, 0, 0.5)", "distance_to_the_next_valence_band_of_its_spin_eV": 0.02}, "structure": {"cell": {"a": 8.64, "c": 21.052}, "sites": [["Fe", "18b", 0.0382, 0.5184, 0], ["B", "6a", 0, 0, 0.1095], ["B", "18b", 0.0051, 0.501, 0.2558], ["B", "18b", 0.0997, 0.2023, 0.4773], ["O", "6a", 0, 0, 0.493], ["O", "18b", 0.0009, 0.1592, 0.6121], ["O", "18b", 0.0231, 0.2246, 0.9185], ["O", "18b", 0.0304, 0.4443, 0.6943], ["O", "18b", 0.0752, 0.3786, 0.1354], ["Cl", "6a", 0, 0, 0.2738]], "relaxed_in": "r²SCAN+U (U = 2.5 eV on Fe)", "starting_structure": "a calculated one from the Materials Cloud three-dimensional crystals database, as copied in the data set Massive Atomic Diversity"}, "ground_state": {"method": "r²SCAN+U", "program": "dft", "energy_above_hull_meV_per_atom": 0, "magnetic_order": "antiferromagnetic"}, "notes_on_the_results": {"notes": ["Electrons, whose edge lies at Γ: 14.5 mₑ in the ab plane and 200 along c, with a harmonic mean of 21.1. Their density-of-states mass, with all bands and valleys, is 10.2 mₑ. At the edge's own wavevector, the next band of its spin lies 0.10 eV higher. Among the states within 0.1 eV of the edge, that vertical distance falls to about 0.02 eV.", "Holes, whose edge lies at the zone-boundary point k = (0.5, 0, 0.5): 180 mₑ in the ab plane and 1600 along c, with a harmonic mean of 250. Their density-of-states mass, with all bands and valleys, is 30.4 mₑ. At the edge's own wavevector, the next band of its spin lies 0.06 eV lower. Among the states within 0.1 eV of the edge, that vertical distance falls to about 0.02 eV.", "The remaining notes are on the crystal's structure and ground state.", "The crystal's relaxation moved far from the starting structure.", "The crystal's relaxation began in space group F-43c with 48 atoms in the primitive cell, and didn't keep that symmetry."], "on_the_method": {"known_error": "We have no test on magnets or on bands as narrow as its electrons' and holes', whose masses depend strongly on the functional and the U, and whose real carriers often hop as small polarons."}}, "run_times": {"this_property": ["r²SCAN+U single point with band energies, 4 runs (48 atoms, 108 k-points, spin-polarised): from 65 s (bands at 23 k-points) to 8.1 min (bands at 320 k-points) on 16 vCPUs, summing to 17 min.", "BoltzTraP2, band interpolation and Boltzmann transport (48 atoms, 24 bands, 31 irreducible k-points): 6 s on 4 vCPUs (Intel Xeon).", "Together these used 4.5 vCPU-hours."]}}